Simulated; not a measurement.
{"series": "A film of tetragonal (P4mm) PbZr₀.₅Ti₀.₅O₃ (001), 11 cation planes thick, at the polar bulk's lattice, between Ru(0001) electrodes", "what_changes": "the film's endings", "about": "These values are gathered from the members' own records, and the series may have further members that aren't given here. A pair of members is compared in the methods that have both. The methods disagree on it if two put it in opposite orders, each by more than any stated margin, and it's otherwise too close to tell if one is within that margin. Signs are counted likewise. A percentage is null where the mean size is within the margin. Agreement between methods doesn't show that they're right.", "quantities": [{"quantity": "the electron barrier at the top electrode, with the polarisation pointing towards it, with HSE06's band edges, in eV", "methods_and_checks": ["Each is a shorted, periodic stack at 0 K, relaxed in r²SCAN+rVV10 in VASP from one domain, with interfaces that the learned potential PET-MAD proposed. The other methods are single points on that structure. The electrodes are strained onto the film, by amounts and in cells that can differ between members. An alloy is one ordered arrangement. A stack with an electrode of pure Fe, Co or Ni has collinear spin, and any other has no spin, even if it's magnetic. A barrier is the distance from the Fermi level to the film's band edge, extrapolated to its outermost cations along the straight line of the electrostatic potential at its middle's atoms, whose slope is the field. In a polar (001) fluorite that line is fitted with a tail from each face, which falls to 31% a plane, so its field is the one that the middle would have without the faces' distortions. The values with HSE06's edges are r²SCAN+rVV10's, moved by HSE06's shift of the edge in the film's bulk, so for one bulk their changes are r²SCAN+rVV10's own. These ideal interfaces miss our marks against measured ones, which are rough, oxidised and full of defects. Our 52 barriers with HSE06's edges are a mean of 0.6 eV (28%) off, counting three that we couldn't calculate as wholly wrong, and their changes between electrodes 0.47 eV (94%), with 71% of signs right. In GaN the Fermi level always came out too near the valence band, by up to 1.2 eV. In our own tests, HSE06 in the whole stack differed from its edges alone by a mean of 0.15 eV, and by up to 0.7 (25%). An electrode twice as thick moved two stacks' barriers by up to 0.07 eV (3%), and Quantum ESPRESSO matched VASP's PBEsol barriers to a mean of 0.01 eV (under 1%). Faces of nearly the same energy can have very different barriers, and the search can miss a lower one. Between HfO₂, Hf₀.₅Zr₀.₅O₂ and ZrO₂ on one electrode, beyond the usual shift between those films, 30% of the barriers differed by over 0.25 eV (14% of their mean), and the worst by 2.5 eV, which can reverse the change on switching. So such a difference may come from the face that was found, and not from the film or electrode."], "members": [{"member": "ending in (Zr,Ti)O₂", "HSE06's edges on r²SCAN+rVV10's line-up": 0.96}, {"member": "ending in PbO", "HSE06's edges on r²SCAN+rVV10's line-up": 1.75}]}, {"quantity": "the electron barrier at the top electrode, with the polarisation pointing towards it, in eV", "methods_and_checks": ["Each is a shorted, periodic stack at 0 K, relaxed in r²SCAN+rVV10 in VASP from one domain, with interfaces that the learned potential PET-MAD proposed. The other methods are single points on that structure. The electrodes are strained onto the film, by amounts and in cells that can differ between members. An alloy is one ordered arrangement. A stack with an electrode of pure Fe, Co or Ni has collinear spin, and any other has no spin, even if it's magnetic. A barrier is the distance from the Fermi level to the film's band edge, extrapolated to its outermost cations along the straight line of the electrostatic potential at its middle's atoms, whose slope is the field. In a polar (001) fluorite that line is fitted with a tail from each face, which falls to 31% a plane, so its field is the one that the middle would have without the faces' distortions. These ideal interfaces miss our marks against measured ones, which are rough, oxidised and full of defects. Our 52 barriers with HSE06's edges are a mean of 0.6 eV (28%) off, counting three that we couldn't calculate as wholly wrong, and their changes between electrodes 0.47 eV (94%), with 71% of signs right. In GaN the Fermi level always came out too near the valence band, by up to 1.2 eV. In our own tests, HSE06 in the whole stack differed from its edges alone by a mean of 0.15 eV, and by up to 0.7 (25%). An electrode twice as thick moved two stacks' barriers by up to 0.07 eV (3%), and Quantum ESPRESSO matched VASP's PBEsol barriers to a mean of 0.01 eV (under 1%). Faces of nearly the same energy can have very different barriers, and the search can miss a lower one. Between HfO₂, Hf₀.₅Zr₀.₅O₂ and ZrO₂ on one electrode, beyond the usual shift between those films, 30% of the barriers differed by over 0.25 eV (14% of their mean), and the worst by 2.5 eV, which can reverse the change on switching. So such a difference may come from the face that was found, and not from the film or electrode."], "members": [{"member": "ending in (Zr,Ti)O₂", "r²SCAN+rVV10": 0.66, "PBEsol": 0.48, "LDA": 0.42, "RPBE": 0.51, "TASK": 0.79}, {"member": "ending in PbO", "r²SCAN+rVV10": 1.44, "PBEsol": 1.22, "LDA": 1.16, "RPBE": 1.25, "TASK": 1.64}], "agreement": {"margin": 0.05, "all methods": {"on_each_member's_sign": {"agree": 2, "disagree": 0}, "on_each_pair's_order": {"agree": 1, "disagree": 0}}, "PBEsol against r²SCAN+rVV10": {"on_each_member's_sign": {"agree": 2, "disagree": 0}, "on_each_pair's_order": {"agree": 1, "disagree": 0}, "mean_difference": -0.2, "mean_absolute_difference_as_percent_of_the_mean_size": 19.0, "mean_absolute_difference_in_changes_between_members_as_percent_of_their_mean_size": 5.1}, "LDA against r²SCAN+rVV10": {"on_each_member's_sign": {"agree": 2, "disagree": 0}, "on_each_pair's_order": {"agree": 1, "disagree": 0}, "mean_difference": -0.26, "mean_absolute_difference_as_percent_of_the_mean_size": 24.8, "mean_absolute_difference_in_changes_between_members_as_percent_of_their_mean_size": 5.1}, "RPBE against r²SCAN+rVV10": {"on_each_member's_sign": {"agree": 2, "disagree": 0}, "on_each_pair's_order": {"agree": 1, "disagree": 0}, "mean_difference": -0.17, "mean_absolute_difference_as_percent_of_the_mean_size": 16.2, "mean_absolute_difference_in_changes_between_members_as_percent_of_their_mean_size": 5.1}, "TASK against r²SCAN+rVV10": {"on_each_member's_sign": {"agree": 2, "disagree": 0}, "on_each_pair's_order": {"agree": 1, "disagree": 0}, "mean_difference": 0.165, "mean_absolute_difference_as_percent_of_the_mean_size": 15.7, "mean_absolute_difference_in_changes_between_members_as_percent_of_their_mean_size": 9.0}}}, {"quantity": "the electron barrier at the top electrode, with the polarisation pointing away from it, with HSE06's band edges, in eV", "methods_and_checks": ["Each is a shorted, periodic stack at 0 K, relaxed in r²SCAN+rVV10 in VASP from one domain, with interfaces that the learned potential PET-MAD proposed. The other methods are single points on that structure. The electrodes are strained onto the film, by amounts and in cells that can differ between members. An alloy is one ordered arrangement. A stack with an electrode of pure Fe, Co or Ni has collinear spin, and any other has no spin, even if it's magnetic. A barrier is the distance from the Fermi level to the film's band edge, extrapolated to its outermost cations along the straight line of the electrostatic potential at its middle's atoms, whose slope is the field. In a polar (001) fluorite that line is fitted with a tail from each face, which falls to 31% a plane, so its field is the one that the middle would have without the faces' distortions. The values with HSE06's edges are r²SCAN+rVV10's, moved by HSE06's shift of the edge in the film's bulk, so for one bulk their changes are r²SCAN+rVV10's own. These ideal interfaces miss our marks against measured ones, which are rough, oxidised and full of defects. Our 52 barriers with HSE06's edges are a mean of 0.6 eV (28%) off, counting three that we couldn't calculate as wholly wrong, and their changes between electrodes 0.47 eV (94%), with 71% of signs right. In GaN the Fermi level always came out too near the valence band, by up to 1.2 eV. In our own tests, HSE06 in the whole stack differed from its edges alone by a mean of 0.15 eV, and by up to 0.7 (25%). An electrode twice as thick moved two stacks' barriers by up to 0.07 eV (3%), and Quantum ESPRESSO matched VASP's PBEsol barriers to a mean of 0.01 eV (under 1%). Faces of nearly the same energy can have very different barriers, and the search can miss a lower one. Between HfO₂, Hf₀.₅Zr₀.₅O₂ and ZrO₂ on one electrode, beyond the usual shift between those films, 30% of the barriers differed by over 0.25 eV (14% of their mean), and the worst by 2.5 eV, which can reverse the change on switching. So such a difference may come from the face that was found, and not from the film or electrode."], "members": [{"member": "ending in (Zr,Ti)O₂", "HSE06's edges on r²SCAN+rVV10's line-up": 1.25}, {"member": "ending in PbO", "HSE06's edges on r²SCAN+rVV10's line-up": 1.08}]}, {"quantity": "the electron barrier at the top electrode, with the polarisation pointing away from it, in eV", "methods_and_checks": ["Each is a shorted, periodic stack at 0 K, relaxed in r²SCAN+rVV10 in VASP from one domain, with interfaces that the learned potential PET-MAD proposed. The other methods are single points on that structure. The electrodes are strained onto the film, by amounts and in cells that can differ between members. An alloy is one ordered arrangement. A stack with an electrode of pure Fe, Co or Ni has collinear spin, and any other has no spin, even if it's magnetic. A barrier is the distance from the Fermi level to the film's band edge, extrapolated to its outermost cations along the straight line of the electrostatic potential at its middle's atoms, whose slope is the field. In a polar (001) fluorite that line is fitted with a tail from each face, which falls to 31% a plane, so its field is the one that the middle would have without the faces' distortions. These ideal interfaces miss our marks against measured ones, which are rough, oxidised and full of defects. Our 52 barriers with HSE06's edges are a mean of 0.6 eV (28%) off, counting three that we couldn't calculate as wholly wrong, and their changes between electrodes 0.47 eV (94%), with 71% of signs right. In GaN the Fermi level always came out too near the valence band, by up to 1.2 eV. In our own tests, HSE06 in the whole stack differed from its edges alone by a mean of 0.15 eV, and by up to 0.7 (25%). An electrode twice as thick moved two stacks' barriers by up to 0.07 eV (3%), and Quantum ESPRESSO matched VASP's PBEsol barriers to a mean of 0.01 eV (under 1%). Faces of nearly the same energy can have very different barriers, and the search can miss a lower one. Between HfO₂, Hf₀.₅Zr₀.₅O₂ and ZrO₂ on one electrode, beyond the usual shift between those films, 30% of the barriers differed by over 0.25 eV (14% of their mean), and the worst by 2.5 eV, which can reverse the change on switching. So such a difference may come from the face that was found, and not from the film or electrode."], "members": [{"member": "ending in (Zr,Ti)O₂", "r²SCAN+rVV10": 0.95, "PBEsol": 0.72, "LDA": 0.68, "RPBE": 0.78, "TASK": 1.13}, {"member": "ending in PbO", "r²SCAN+rVV10": 0.78, "PBEsol": 0.65, "LDA": 0.6, "RPBE": 0.67, "TASK": 0.93}], "agreement": {"margin": 0.05, "all methods": {"on_each_member's_sign": {"agree": 2, "disagree": 0}, "on_each_pair's_order": {"agree": 1, "disagree": 0}}, "PBEsol against r²SCAN+rVV10": {"on_each_member's_sign": {"agree": 2, "disagree": 0}, "on_each_pair's_order": {"agree": 1, "disagree": 0}, "mean_difference": -0.18, "mean_absolute_difference_as_percent_of_the_mean_size": 20.8, "mean_absolute_difference_in_changes_between_members_as_percent_of_their_mean_size": 58.8}, "LDA against r²SCAN+rVV10": {"on_each_member's_sign": {"agree": 2, "disagree": 0}, "on_each_pair's_order": {"agree": 1, "disagree": 0}, "mean_difference": -0.225, "mean_absolute_difference_as_percent_of_the_mean_size": 26.0, "mean_absolute_difference_in_changes_between_members_as_percent_of_their_mean_size": 52.9}, "RPBE against r²SCAN+rVV10": {"on_each_member's_sign": {"agree": 2, "disagree": 0}, "on_each_pair's_order": {"agree": 1, "disagree": 0}, "mean_difference": -0.14, "mean_absolute_difference_as_percent_of_the_mean_size": 16.2, "mean_absolute_difference_in_changes_between_members_as_percent_of_their_mean_size": 35.3}, "TASK against r²SCAN+rVV10": {"on_each_member's_sign": {"agree": 2, "disagree": 0}, "on_each_pair's_order": {"agree": 1, "disagree": 0}, "mean_difference": 0.165, "mean_absolute_difference_as_percent_of_the_mean_size": 19.1, "mean_absolute_difference_in_changes_between_members_as_percent_of_their_mean_size": 17.6}}}, {"quantity": "the upward polarisation in the film's middle, as a share of the bulk's at the same strain, after relaxing from the upward state", "methods_and_checks": ["Each is a shorted, periodic stack at 0 K, relaxed in r²SCAN+rVV10 in VASP from one domain, with interfaces that the learned potential PET-MAD proposed. The other methods are single points on that structure. The electrodes are strained onto the film, by amounts and in cells that can differ between members. An alloy is one ordered arrangement. A stack with an electrode of pure Fe, Co or Ni has collinear spin, and any other has no spin, even if it's magnetic. The barriers' changes on switching also miss our mark. Eight are a mean of 0.7 eV (130%) from measured ones, which is worse than guessing no change. SrRuO₃'s screening length on BaTiO₃ is 2.1 and 3.4 times two measured ones. An electrode twice as thick moved two stacks' changes by 0.05 eV (14 and 10%). Faces of nearly the same energy can have very different barriers, and the search can miss a lower one. Between HfO₂, Hf₀.₅Zr₀.₅O₂ and ZrO₂ on one electrode, beyond the usual shift between those films, 30% of the barriers differed by over 0.25 eV (14% of their mean), and the worst by 2.5 eV, which can reverse the change on switching. So such a difference may come from the face that was found, and not from the film or electrode."], "members": [{"member": "ending in (Zr,Ti)O₂", "r²SCAN+rVV10": 0.97}, {"member": "ending in PbO", "r²SCAN+rVV10": 1.09}]}, {"quantity": "the top electrode's electron barrier with the polarisation pointing away from it, less that with it pointing towards it, in eV", "methods_and_checks": ["Each is a shorted, periodic stack at 0 K, relaxed in r²SCAN+rVV10 in VASP from one domain, with interfaces that the learned potential PET-MAD proposed. The other methods are single points on that structure. The electrodes are strained onto the film, by amounts and in cells that can differ between members. An alloy is one ordered arrangement. A stack with an electrode of pure Fe, Co or Ni has collinear spin, and any other has no spin, even if it's magnetic. A barrier is the distance from the Fermi level to the film's band edge, extrapolated to its outermost cations along the straight line of the electrostatic potential at its middle's atoms, whose slope is the field. In a polar (001) fluorite that line is fitted with a tail from each face, which falls to 31% a plane, so its field is the one that the middle would have without the faces' distortions. A cubic electrode on a perovskite starts from one registry in both polarities, and otherwise each polarity has its own lowest interfaces. A change in their bonding can outweigh the imperfect screening, and reverse the sign. The barriers' changes on switching also miss our mark. Eight are a mean of 0.7 eV (130%) from measured ones, which is worse than guessing no change. SrRuO₃'s screening length on BaTiO₃ is 2.1 and 3.4 times two measured ones. An electrode twice as thick moved two stacks' changes by 0.05 eV (14 and 10%). Faces of nearly the same energy can have very different barriers, and the search can miss a lower one. Between HfO₂, Hf₀.₅Zr₀.₅O₂ and ZrO₂ on one electrode, beyond the usual shift between those films, 30% of the barriers differed by over 0.25 eV (14% of their mean), and the worst by 2.5 eV, which can reverse the change on switching. So such a difference may come from the face that was found, and not from the film or electrode."], "members": [{"member": "ending in (Zr,Ti)O₂", "r²SCAN+rVV10": 0.29, "PBEsol": 0.24, "LDA": 0.26, "RPBE": 0.27, "TASK": 0.35}, {"member": "ending in PbO", "r²SCAN+rVV10": -0.66, "PBEsol": -0.57, "LDA": -0.56, "RPBE": -0.58, "TASK": -0.71}], "agreement": {"margin": 0.05, "all methods": {"on_each_member's_sign": {"agree": 2, "disagree": 0}, "on_each_pair's_order": {"agree": 1, "disagree": 0}}, "PBEsol against r²SCAN+rVV10": {"on_each_member's_sign": {"agree": 2, "disagree": 0}, "on_each_pair's_order": {"agree": 1, "disagree": 0}, "mean_difference": 0.02, "mean_absolute_difference_as_percent_of_the_mean_size": 14.7, "mean_absolute_difference_in_changes_between_members_as_percent_of_their_mean_size": 14.7}, "LDA against r²SCAN+rVV10": {"on_each_member's_sign": {"agree": 2, "disagree": 0}, "on_each_pair's_order": {"agree": 1, "disagree": 0}, "mean_difference": 0.035, "mean_absolute_difference_as_percent_of_the_mean_size": 13.7, "mean_absolute_difference_in_changes_between_members_as_percent_of_their_mean_size": 13.7}, "RPBE against r²SCAN+rVV10": {"on_each_member's_sign": {"agree": 2, "disagree": 0}, "on_each_pair's_order": {"agree": 1, "disagree": 0}, "mean_difference": 0.03, "mean_absolute_difference_as_percent_of_the_mean_size": 10.5, "mean_absolute_difference_in_changes_between_members_as_percent_of_their_mean_size": 10.5}, "TASK against r²SCAN+rVV10": {"on_each_member's_sign": {"agree": 2, "disagree": 0}, "on_each_pair's_order": {"agree": 1, "disagree": 0}, "mean_difference": 0.005, "mean_absolute_difference_as_percent_of_the_mean_size": 11.6, "mean_absolute_difference_in_changes_between_members_as_percent_of_their_mean_size": 11.6}}}, {"quantity": "the top electrode's effective screening length, in Å", "methods_and_checks": ["Each is a shorted, periodic stack at 0 K, relaxed in r²SCAN+rVV10 in VASP from one domain, with interfaces that the learned potential PET-MAD proposed. The other methods are single points on that structure. The electrodes are strained onto the film, by amounts and in cells that can differ between members. An alloy is one ordered arrangement. A stack with an electrode of pure Fe, Co or Ni has collinear spin, and any other has no spin, even if it's magnetic. A barrier is the distance from the Fermi level to the film's band edge, extrapolated to its outermost cations along the straight line of the electrostatic potential at its middle's atoms, whose slope is the field. In a polar (001) fluorite that line is fitted with a tail from each face, which falls to 31% a plane, so its field is the one that the middle would have without the faces' distortions. The effective screening length is ε₀ times the barrier's change on switching, over the displacement field's. A cubic electrode on a perovskite starts from one registry in both polarities, and otherwise each polarity has its own lowest interfaces. A change in their bonding can outweigh the imperfect screening, and reverse the sign. The barriers' changes on switching also miss our mark. Eight are a mean of 0.7 eV (130%) from measured ones, which is worse than guessing no change. SrRuO₃'s screening length on BaTiO₃ is 2.1 and 3.4 times two measured ones. An electrode twice as thick moved two stacks' changes by 0.05 eV (14 and 10%). Faces of nearly the same energy can have very different barriers, and the search can miss a lower one. Between HfO₂, Hf₀.₅Zr₀.₅O₂ and ZrO₂ on one electrode, beyond the usual shift between those films, 30% of the barriers differed by over 0.25 eV (14% of their mean), and the worst by 2.5 eV, which can reverse the change on switching. So such a difference may come from the face that was found, and not from the film or electrode."], "members": [{"member": "ending in (Zr,Ti)O₂", "r²SCAN+rVV10": 0.016}, {"member": "ending in PbO", "r²SCAN+rVV10": -0.031}]}, {"quantity": "the field along the polarisation, in MV/cm", "methods_and_checks": ["Each is a shorted, periodic stack at 0 K, relaxed in r²SCAN+rVV10 in VASP from one domain, with interfaces that the learned potential PET-MAD proposed. The other methods are single points on that structure. The electrodes are strained onto the film, by amounts and in cells that can differ between members. An alloy is one ordered arrangement. A stack with an electrode of pure Fe, Co or Ni has collinear spin, and any other has no spin, even if it's magnetic. A barrier is the distance from the Fermi level to the film's band edge, extrapolated to its outermost cations along the straight line of the electrostatic potential at its middle's atoms, whose slope is the field. In a polar (001) fluorite that line is fitted with a tail from each face, which falls to 31% a plane, so its field is the one that the middle would have without the faces' distortions. A cubic electrode on a perovskite starts from one registry in both polarities, and otherwise each polarity has its own lowest interfaces. A change in their bonding can outweigh the imperfect screening, and reverse the sign. The barriers' changes on switching also miss our mark. Eight are a mean of 0.7 eV (130%) from measured ones, which is worse than guessing no change. SrRuO₃'s screening length on BaTiO₃ is 2.1 and 3.4 times two measured ones. An electrode twice as thick moved two stacks' changes by 0.05 eV (14 and 10%). Faces of nearly the same energy can have very different barriers, and the search can miss a lower one. Between HfO₂, Hf₀.₅Zr₀.₅O₂ and ZrO₂ on one electrode, beyond the usual shift between those films, 30% of the barriers differed by over 0.25 eV (14% of their mean), and the worst by 2.5 eV, which can reverse the change on switching. So such a difference may come from the face that was found, and not from the film or electrode."], "members": [{"member": "ending in (Zr,Ti)O₂", "r²SCAN+rVV10": -1.38, "PBEsol": -1.15, "LDA": -1.21, "RPBE": -1.27, "TASK": -1.63}, {"member": "ending in PbO", "r²SCAN+rVV10": 3.06, "PBEsol": 2.65, "LDA": 2.58, "RPBE": 2.66, "TASK": 3.28}], "agreement": {"margin": 0.3, "all methods": {"on_each_member's_sign": {"agree": 2, "disagree": 0}, "on_each_pair's_order": {"agree": 1, "disagree": 0}}, "PBEsol against r²SCAN+rVV10": {"on_each_member's_sign": {"agree": 2, "disagree": 0}, "on_each_pair's_order": {"agree": 1, "disagree": 0}, "mean_difference": -0.09, "mean_absolute_difference_as_percent_of_the_mean_size": 14.4, "mean_absolute_difference_in_changes_between_members_as_percent_of_their_mean_size": 14.4}, "LDA against r²SCAN+rVV10": {"on_each_member's_sign": {"agree": 2, "disagree": 0}, "on_each_pair's_order": {"agree": 1, "disagree": 0}, "mean_difference": -0.155, "mean_absolute_difference_as_percent_of_the_mean_size": 14.6, "mean_absolute_difference_in_changes_between_members_as_percent_of_their_mean_size": 14.6}, "RPBE against r²SCAN+rVV10": {"on_each_member's_sign": {"agree": 2, "disagree": 0}, "on_each_pair's_order": {"agree": 1, "disagree": 0}, "mean_difference": -0.145, "mean_absolute_difference_as_percent_of_the_mean_size": 11.5, "mean_absolute_difference_in_changes_between_members_as_percent_of_their_mean_size": 11.5}, "TASK against r²SCAN+rVV10": {"on_each_member's_sign": {"agree": 2, "disagree": 0}, "on_each_pair's_order": {"agree": 1, "disagree": 0}, "mean_difference": -0.015, "mean_absolute_difference_as_percent_of_the_mean_size": 10.6, "mean_absolute_difference_in_changes_between_members_as_percent_of_their_mean_size": 10.6}}}]}